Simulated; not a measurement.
{"material": "amorphous Si₇₆N₂₄ at 2.463 g/cm³", "nominal_atomic_percent": {"N": 24.0, "Si": 76.0}, "how_its_cells_were_made": "Learned potentials (NEPs) cooled 6 melts of about 100 atoms (starting temperature 2700 to 3400 K) at 4.8 to 21 K/ps, at the stated density. Of several coolings of each, the amorphous one of lowest energy was annealed by the learned potential PET-MAD. The amorphous ones were 6 from NEP89. VASP, in r²SCAN+rVV10 without spin, then relaxed each glass's atoms at 0 K. Springs hindered gas molecules from forming while it was hot. The density is an input. So fast a quench leaves far more dangling bonds than a real film has, and the composition may really crystallise or unmix.", "cell": "Number 3 of 6. One cell's values scatter about the glass's.", "atoms_in_the_cell": {"N": 24, "Si": 76}, "structure": {"method": "A learned potential's quench, last relaxed in r²SCAN+rVV10 by our DFT code.", "cubic_cell_side_angstrom": 11.854, "positions_angstrom": {"N": [[3.29, 10.58, 4.27], [7.49, 4.59, 4.79], [6.61, 2.17, 3.59], [4.8, 0.13, 6.19], [5.29, 9.31, 5.66], [11.17, 1.7, 5.34], [9.1, 0.82, 3.54], [4.76, 11.15, 1.95], [5.69, 2.86, 6.17], [2.21, 10.12, 1.67], [3.88, 2.97, 4.02], [7.34, 10.95, 6.86], [5.55, 4.6, 2.69], [7.2, 0.28, 1.55], [3.15, 0.16, 11.7], [1.12, 3.05, 3.59], [4.83, 1.97, 1.36], [9.87, 11.23, 5.92], [6.69, 11.14, 4.05], [5.68, 0.02, 11.09], [2.49, 10.59, 7.04], [2.16, 1.01, 5.27], [2.57, 0.94, 2.51], [8.39, 2.06, 5.81]], "Si": [[5.88, 10.14, 2.79], [10.01, 7.65, 1.93], [7.19, 5.11, 3.13], [1.58, 7.11, 0.1], [10.24, 2.96, 10.4], [4.33, 5.77, 2.19], [6.06, 10.88, 5.67], [2.44, 1.99, 3.86], [8.8, 10.01, 6.51], [2.11, 4.02, 6.89], [7.06, 2.92, 5.09], [9.76, 9.34, 8.58], [2.7, 10.3, 0.05], [4.24, 3.74, 5.62], [7.93, 7.35, 3.08], [1.38, 8.62, 2.05], [11.42, 11.06, 6.73], [5.22, 7.07, 0.49], [9.96, 5.22, 9.85], [6.4, 8.05, 8.61], [2.32, 5.14, 1.19], [5.59, 0.42, 0.95], [9.32, 2.43, 0.59], [7.96, 9.11, 9.98], [3.27, 6.98, 7.52], [7.42, 0.65, 3.23], [11.15, 9.48, 2.8], [3.14, 1.54, 0.97], [8.73, 4.45, 1.51], [3.83, 4.07, 10.17], [8.5, 4.99, 7.96], [3.03, 7.42, 3.56], [3.11, 10.52, 8.71], [5.86, 5.33, 10.76], [8.55, 7.93, 0.04], [11.83, 0.01, 10.93], [0.56, 2.21, 10.29], [8.26, 7.95, 5.3], [4.37, 9.17, 4.19], [9.61, 0.92, 5.18], [3.58, 8.22, 11.25], [6.18, 7.95, 6.28], [1.14, 9.38, 6.8], [5.04, 5.89, 6.48], [8.53, 0.25, 0.38], [2.19, 3.28, 11.67], [1.55, 2.1, 8.14], [7.2, 11.36, 10.37], [8.83, 2.78, 7.31], [2.29, 5.37, 8.83], [10.71, 5.45, 2.38], [3.84, 2.09, 8.86], [0.13, 8.46, 8.84], [3.16, 11.18, 2.66], [0.9, 5.44, 5.36], [0.69, 1.06, 6.21], [3.18, 11.51, 5.72], [4.14, 0.25, 10.24], [8.2, 5.66, 11.43], [1.08, 4.73, 3.07], [6.33, 5.71, 8.49], [6.8, 8.5, 1.43], [4.17, 8.51, 9.02], [1.25, 10.12, 10.1], [5.2, 2.88, 2.83], [9.33, 1.38, 8.9], [11.32, 2.77, 3.98], [10.72, 11.23, 1.15], [10.7, 11.41, 8.97], [5.34, 1.48, 7.18], [8.65, 5.6, 5.72], [0.36, 6.37, 9.94], [10.35, 1.38, 2.37], [10.59, 4.96, 4.65], [1.91, 7.49, 5.66], [7.22, 0.35, 8.14]]}}, "density": {"method": "It's an input.", "g_per_cm3": 2.46}, "pressure": {"method": "The static pressure at that density, in r²SCAN+rVV10 by our DFT code.", "known_error": "It was within 1.5 GPa of VASP's in 19 films. It depends on the quench, and isn't a prediction of a deposited film's stress.", "gpa": -0.1}, "thermal_conductivity": {"method": "Calculated by the harmonic theory of Allen and Feldman, in r²SCAN+rVV10 without spin, by our plane-wave PAW DFT code. That relaxed the cell's atoms again at its volume, to 0.003 eV/Å, and found its force constants by perturbation theory, at 500 eV and the k-point (¼, ¼, ¼). They were interpolated to 4×4×4 wavevectors, with the long-ranged forces of the Born charges. A mode's diffusivity sums its couplings to the others by the heat flux, and we gave that sum's delta function a Gaussian's standard deviation of 1.3 meV, which is four spacings of the lower half of the modes. The modes have Bose–Einstein statistics, and the structure is frozen at every temperature. Anharmonicity, the long free paths of sound waves, any electrons' heat and a film's interfaces are left out.", "known_error": "It failed its check, and can read far too low. For 17 films of silicon nitride, silicon and carbon at room temperature, it gave a median 0.7 of the measured value, and 0.4 to 1.0 for eight in ten. It told them apart no better than one constant does. Hydrogenated silicon came out at a third of the measured value, and a bulk diamond-like carbon at under a tenth. Three carbon films read 0.8 to 1.5 at room temperature, and 0.4 to 0.9 at 100 K.", "cautions": ["Some of these results are doubtful; see the notes after them."], "at_300_k_w_per_m_k": 0.807, "along_x_y_and_z_at_300_k_w_per_m_k": [0.806, 0.777, 0.838], "by_temperature_w_per_m_k": {"100 K": 0.425, "150 K": 0.594, "200 K": 0.698, "250 K": 0.764, "300 K": 0.807, "400 K": 0.858, "500 K": 0.884, "600 K": 0.9}, "notes_on_the_results": {"cautions": ["In this cell, halving or doubling the Gaussian changes the value at 100 K by 17%."]}}, "dielectric_response": {"method": "Perturbation theory in r²SCAN+rVV10 by our DFT code, on a shifted 2×2×2 mesh, with the ions' part from the harmonic modes at Γ. One soft mode can dominate that part in a cell.", "known_error": "These weren't checked against measurements, and defect levels in a quenched cell's gap can inflate them. In 16 cells the electronic constant was a median 7% above that of a method in VASP, and the static one 11%.", "electronic_dielectric_constant": 11.9, "static_dielectric_constant": 14.1, "mean_born_charges_e": {"N": -3.28, "Si": 1.04}}, "run_times": ["r²SCAN+rVV10 relaxation, perturbation theory with a field and Allen–Feldman sums in our DFT code (100 atoms): 759 s on 16 vCPUs (AMD EPYC)."]}